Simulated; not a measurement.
{"fragment": "MoBr3", "formula": "MoBr3", "face": "tetragonal MoSi₂(110)", "about": "Part of a network of reactions for the thermal atomic layer deposition of MoSi2 on itself. The slab was cut from the crystal at rev-vdW-DF2's lattice (a = 3.215, c = 7.867 Å), and is 6.8 Å thick, with its lowest 50% of atoms held and Mo and Si outermost. In rev-vdW-DF2 its surface energy is 8% above that of the lowest face that was tried, (112), at chemical potentials midway between those of the film's equilibria with its two neighbouring solids. In rev-vdW-DF2's tests of this slab with Cl, CO and an adatom, a finer k-mesh than the energies' moved an energy of adsorption by up to 0.005 eV (0.2%), a wider cell (where the site was the same) by 0.007 eV (0.3%), and more held layers by 0.04 eV (2.1%), where the percentages are of those energies' mean size. The film is taken to be this form of the crystal, though it may grow in another, or be amorphous.", "method": "Plane-wave PAW DFT. rev-vdW-DF2 made the structures and vibrations, from starts that learned potentials proposed, and r²SCAN+rVV10, optB88-vdW and RPBE are single points on those structures. optB88-vdW is close kin to rev-vdW-DF2, so their agreement shows little, and RPBE has no dispersion, so it binds large fragments too weakly. A star marks what is adsorbed. Each fragment is alone in its cell on a clean face, where a film that grows is crowded and rough. Energies are electronic, with no zero-point energy unless they say so. The slab is Mo28Si56, with its lowest 42 atoms held, in a cell of 1.25 nm² by 22.5 Å, with a dipole correction. Its k-mesh is 2×2 shifted for structures and 3×3 for energies, which are extrapolated from a Gaussian smearing of 0.2 eV. Each energy had a search for lower electronic states. rev-vdW-DF2's also tested for a magnet, and the other methods have spin only where it found one. Free molecules and solids were relaxed in rev-vdW-DF2 too, in cells and meshes of their own, and each method has one cutoff for them and the slab. Atoms count as bonded within 1.22 times the sum of their covalent radii plus 0.1 Å, and hollows of different stacking aren't told apart. Wavenumbers are with the slab held still, so by the reduced mass the stretch of a bond to one of its atoms is too low, by up to about half where that atom is much the lighter.", "search": "The learned potential PET-MAD relaxed 112 starts, which were made by docking it at random sites. It then tried 64 changes to the lowest. Another learned potential relaxed 144 more starts. DFT relaxed 4 of the proposed structures.", "known_errors": ["Against 9 binding energies of H, O and small molecules on Ru, Rh and Ir, derived from measurements, the mean absolute error was 0.33 eV (29% of the mean size) in rev-vdW-DF2, 0.49 (43%) in r²SCAN+rVV10, 0.33 (29%) in optB88-vdW and 0.29 (25%) in RPBE. In rev-vdW-DF2, all of them were too strong. RPBE's error is mostly that of NH₃ and two alkanes, which it binds too weakly or not at all. In rev-vdW-DF2, 7 differences between them of over 0.2 eV (0.61 on average) were 25% off, and 100% had the right sign. So rev-vdW-DF2 missed our pass mark (0.2 eV and 25%, with differences under 50% off and 85% right in sign). Trends between faces are barely tested. No measured case had a halogen, a precursor or a large ligand, or was on Mo or a compound.", "In all 26 whole reactions that were checked against tabulated enthalpies (of metal halides, carbonyls and RuO₄), all four methods put the way from the gaseous precursor to the film too far uphill, by a mean 1.6 to 1.9 eV a molecule (47% to 57% of the mean size). Their spread doesn't show this error, and how it's shared among the steps is unknown.", "A random 75 early fragments were searched again, about three times as hard and from another seed. In rev-vdW-DF2 that found a state over 0.1 eV lower (3% of a mean formation energy) in 6 of them, by at most 0.8 eV. The larger ones among them had had about 50 to 65 starts on PET-MAD, where later ones have 112."], "adsorption_energy_eV": {"reaction": "MoBr3(g) → MoBr3*", "unpaired_electrons_in_the_gas": 3, "rev-vdW-DF2": -5.17, "r²SCAN+rVV10": -4.93, "optB88-vdW": -5.08, "RPBE": -3.36, "range": "1.81 eV, 39% of their mean size (0.24 eV without RPBE)", "signs": "agree"}, "formation_energy_eV": {"reaction": "Mo(solid) + 3 HBr(g) → MoBr3* + 1.5 H2(g)", "rev-vdW-DF2": -4.29, "r²SCAN+rVV10": -4.49, "optB88-vdW": -4.5, "RPBE": -3.01, "range": "1.49 eV, 37% of their mean size (0.21 eV without RPBE)", "signs": "agree"}, "desorption": {"about": "Whole, by detailed balance with an ideal gas, assuming that every collision sticks with no barrier, on 15 sites a nm². It may react sooner. The adsorbate's atoms vibrate harmonically on a rigid slab, with imaginary modes and those under 50 cm⁻¹ raised to that, which understates the entropy of what is loosely bound.", "°C": [200, 300, 400], "rev-vdW-DF2_zero_point_change_on_adsorbing_eV": 0.03, "free_energy_of_adsorption_at_10_Pa_eV": {"rev-vdW-DF2": [-3.69, -3.4, -3.11], "r²SCAN+rVV10": [-3.45, -3.16, -2.87], "optB88-vdW": [-3.6, -3.31, -3.02], "RPBE": [-1.89, -1.59, -1.3]}, "log10_rate_constant_per_s": {"rev-vdW-DF2": [-35.7, -26.3, -19.7], "r²SCAN+rVV10": [-33.1, -24.2, -17.9], "optB88-vdW": [-34.7, -25.5, -19.0], "RPBE": [-16.4, -10.4, -6.2], "range": [19.3, 15.9, 13.5], "range_without_RPBE": [2.6, 2.1, 1.8]}}, "in_rev-vdW-DF2": {"bonded": "Mo to 3 Mo and 4 Si; Br to 1 Mo (×3)", "bonds_to_the_slab_Å": {"Mo1–Si(s)": [2.19, 3.08, 3.17, 3.17], "Mo1–Mo(s)": [3.05, 3.07, 3.07], "Br2–Mo(s)": [2.74], "Br3–Mo(s)": [2.74], "Br4–Mo(s)": [2.74]}, "own_bonds_Å": {"Mo1–Br2": 2.56, "Mo1–Br3": 2.57, "Mo1–Br4": 2.59}, "bader_charge_e": -0.99, "bader_charges_e": {"Mo1": 0.45, "Br2": -0.47, "Br3": -0.47, "Br4": -0.49}, "work_function_eV": {"clean": 4.45, "with_it": 4.89}, "d_band_centre_of_the_bonded_atoms_when_clean_eV": -0.11, "largest_move_of_a_slab_atom_Å": 0.51, "wavenumbers_cm-1": "40 41 52 64 65 104 122 123 159 207 215 275", "poses_and_their_eV_above_it_on_the_structures_mesh": [["Mo to 3 Mo and 4 Si; Br to 1 Mo (×3)", 0.0], ["Mo to 2 Mo and 2 Si; Br to 1 Mo (×3)", 0.0], ["Mo to 2 Mo and 2 Si; Br to 1 Mo (×3)", 0.04]], "structure_Å": "Mo1 0.00 0.00 1.69; Br2 0.73 -2.23 2.72; Br3 1.50 1.81 2.72; Br4 -2.32 0.46 2.73; Si(s) 2.55 -0.48 0.04; Si(s) -1.79 -2.06 0.08; Si(s) -0.90 2.56 0.07; Si(s) -0.06 0.01 -0.50; Mo(s) 0.84 -2.41 -0.02; Mo(s) 1.67 1.93 -0.01; Mo(s) -2.50 0.48 0.00"}, "run_times": ["a search for a fragment's poses with the learned potential PET-MAD (88 atoms): 368 s on 16 vCPUs (AMD EPYC).", "relaxations with a learned potential, and not DFT (88 atoms): 19 s on one shared H100.", "rev-vdW-DF2 relaxation of a slab, 5 runs (84 to 88 atoms): 23 to 211 s each on 16 vCPUs (AMD EPYC, Intel Xeon).", "rev-vdW-DF2 single point on a slab, with a search for lower electronic states, 4 runs (84 to 88 atoms): 35 to 646 s each on 16 vCPUs (AMD EPYC, Intel Xeon).", "r²SCAN+rVV10 single point on a slab, with a search for lower electronic states, 2 runs (84 to 88 atoms): 147 to 251 s each on 16 vCPUs (AMD EPYC, Intel Xeon).", "optB88-vdW single point on a slab, with a search for lower electronic states, 2 runs (84 to 88 atoms): 50 to 63 s each on 16 vCPUs (AMD EPYC, Intel Xeon).", "RPBE single point on a slab, with a search for lower electronic states, 2 runs (84 to 88 atoms): 60 to 101 s each on 16 vCPUs (Intel Xeon).", "rev-vdW-DF2 force constants of an adsorbate by finite differences in the DFT code (88 atoms): 622 s on 16 vCPUs (Intel Xeon)."]}